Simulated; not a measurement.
{"formula": "Rb4NaPu3O12", "space_group": "Im-3m", "property": "effective masses", "method": {"name": "r²SCAN without spin–orbit coupling or phonons, as the bare bands' conductivity masses, averaged over each edge's carriers at 300 K", "program": "The DFT code and BoltzTraP2 26.3.1"}, "notes": ["The distance to the next band is the least at one k-point, among the states within 0.1 eV of the edge.", "The masses are averaged over magnetic domains.", "A density-of-states mass is that of one band with both spins which would hold as many carriers.", "The moments are held in their order, which a real crystal may have lost at 300 K. Another order, even of nearly the same energy, can halve or double a heavy mass.", "In reality an actinide's 5f bands are much changed by spin–orbit coupling and by correlation, which are left out, so the figures for any edge that is made of them are only a rough guide.", "The remaining notes are on the crystal's structure and ground state.", "A partly filled 5f shell has several states in r²SCAN, and a calculation can end in one that is up to 0.1 eV per atom above the lowest, with another gap and another ranking of the magnetic orders.", "r²SCAN puts the filled 5f levels of plutonium too high and the empty ones too low, so the real gap may be much wider than r²SCAN's, as it was by 1.5 to 2 eV in our tests of three dioxides.", "With spin–orbit coupling a gap in r²SCAN is usually too narrow, so it needn't be nearer the real one than the gap without.", "r²SCAN can choose the wrong magnetic order, or give one to a crystal that really has none."], "caution": "Some of these results are doubtful; see the notes after them.", "structure": {"cell": {"a": 8.635}, "sites": [["Rb", "8c", 0.25, 0.25, 0.25], ["Na", "2a", 0, 0, 0], ["Pu", "6b", 0, 0.5, 0.5], ["O", "12d", 0.25, 0, 0.5], ["O", "12e", 0.2854, 0, 0]], "relaxed_in": "r²SCAN", "starting_structure": "a calculated one from the Alexandria database"}, "values": {"electron_mass_mₑ": 2.5, "electron_density_of_states_mass_mₑ": 1.5, "effective_density_of_conduction_states_at_300_K_per_cm3": 4.8e+19, "conduction_bottom_at": "Γ", "distance_to_the_next_conduction_band_of_its_spin_eV": 0.44, "distance_to_the_conduction_bottom_of_the_other_spin_eV": 0.34, "hole_mass_mₑ": 5.7, "hole_density_of_states_mass_mₑ": 3.5, "effective_density_of_valence_states_at_300_K_per_cm3": 1.6e+20, "valence_top_at": "N", "distance_to_the_next_valence_band_of_its_spin_eV": 0.08, "distance_to_the_valence_top_of_the_other_spin_eV": 0.9}, "ground_state": {"method": "r²SCAN", "program": "dft", "energy_above_hull_meV_per_atom": 0, "magnetic_order": "ferrimagnetic"}, "notes_on_the_results": {"notes": ["The gap of these bands, 0.53 eV, is well under HSE06's, 2.30, so their edges may be other states than the real ones, or have other shapes.", "The remaining notes are on the crystal's structure and ground state.", "The ground state's moments on plutonium are the spins alone, without the orbital moments that spin–orbit coupling brings. The real moments on plutonium, and their order, may be quite different, or they may vanish.", "A distortion to a lower symmetry strains the crystal by up to 0.2% and shifts atoms by up to 0.08 Å, which is averaged out in the structure that is given."], "on_the_method": {"known_error": "We have no test on magnets or on bands as narrow as its holes', whose masses depend strongly on the functional, and whose real carriers often hop as small polarons."}}, "run_times": {"this_property": ["r²SCAN single point with band energies, 5 runs (20 atoms, 108 k-points, spin-polarised): from 40 s (bands at 56 k-points) to 80 s (bands at 320 k-points) on 16 vCPUs (AMD EPYC), summing to 5.1 min.", "BoltzTraP2, band interpolation and Boltzmann transport (20 atoms, 5 bands, 331 irreducible k-points): 4 s on 4 vCPUs (Intel Xeon).", "Together these used 81 vCPU-minutes."]}}